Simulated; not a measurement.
{"formula": "KY3F10", "space_group": "Fm-3m", "property": "elastic stiffness", "method": {"name": "r²SCAN, from the stresses under strains of about 1% with the atoms relaxed, at 0 K", "program": "dft", "known_error": "In our tests of r²SCAN on semiconductors and insulators without moments, the bulk modulus was typically 6% from the measured one (167 crystals), and the shear modulus 4%, mostly too high (57)."}, "notes": ["The constants are the independent ones, in Voigt's notation.", "The first three moduli are a polycrystal's, as Hill's means of Reuss's and Voigt's bounds, and they give the sound speeds and the Debye temperature. The hydrostatic bulk modulus is a single crystal's, in the limit of zero pressure. The minimum conductivity is Cahill's estimate of what vibrations alone would carry in the same solid fully disordered, at high temperature, and isn't the crystal's.", "An elastically stable crystal can still have unstable vibrations.", "The remaining notes are on the crystal's structure and ground state.", "The gap of a halide in r²SCAN is typically 25 to 35% too narrow, by our tests."], "values": {"bulk_modulus_GPa": 94.2, "shear_modulus_GPa": 46.1, "young_modulus_GPa": 119, "poisson_ratio": 0.29, "elastically_stable": true, "elastic_constants_GPa": {"C11": 152, "C12": 65.1, "C44": 47.9}, "density_g_per_cm3": 4.29, "hydrostatic_bulk_modulus_GPa": 94.2, "bulk_modulus_bounds_GPa": [94.2, 94.2], "shear_modulus_bounds_GPa": [46.1, 46.2], "universal_anisotropy_index": 0.01, "bulk_over_shear_modulus": 2.04, "young_moduli_along_x_y_z_GPa": [113, 113, 113], "linear_compressibilities_along_x_y_z_per_TPa": [3.54, 3.54, 3.54], "longitudinal_sound_speed_km_per_s": 6.03, "transverse_sound_speed_km_per_s": 3.28, "mean_sound_speed_km_per_s": 3.66, "debye_temperature_K": 455, "minimum_lattice_thermal_conductivity_W_per_m_K": 1.2}, "measured": ["Measured: density 4.28 g/cm³ (cubic, 300 K)."], "structure": {"cell": {"a": 11.54}, "sites": [["K", "8c", 0.25, 0.25, 0.25], ["Y", "24e", 0.2599, 0, 0], ["F", "32f", 0.3879, 0.3879, 0.3879], ["F", "48h", 0, 0.1659, 0.1659]], "relaxed_in": "r²SCAN", "starting_structure": "a measured one from the Crystallography Open Database"}, "ground_state": {"method": "r²SCAN", "program": "dft", "energy_above_hull_meV_per_atom": 0, "magnetic_order": "none"}, "run_times": {"this_property": ["r²SCAN relaxation in a fixed cell for the elastic constants, 3 runs (28 atoms, 4×4×4 k-mesh): from 8 s (1 step) to 18 s (4 steps) on 16 vCPUs (AMD EPYC), summing to 43 s."]}}